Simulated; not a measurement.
{"formula": "Sr2Pt3AgAs4", "space_group": "P-4m2", "property": "electric field gradients and quadrupole couplings", "method": {"name": "r²SCAN", "program": "dft", "known_error": "In our tests on 74 crystals, 83 quadrupole couplings of various elements lay typically 10% from the measured ones, and within 25% four times in five, though small ones can be far off."}, "notes": ["The gradients are for atoms at rest. Vzz is the tensor's principal value of largest size. A coupling is the size of eQVzz/h, for the isotope's tabulated quadrupole moment Q (Stone, IAEA, INDC(NDS)-0833, 2021). A site's number counts its element's sites in the structure's order.", "Spin–orbit coupling is left out, which can move the gradients at and beside Pt. In our tests it moved some heavy elements' by next to nothing, and Bi's in Bi₂Se₃ by over half."], "caution": "Some of these results are doubtful; see the notes after them.", "values": {"sites": {"Sr": {"Vzz_1e21_V_per_m2": -0.79, "asymmetry": 0.29, "isotope": "87Sr", "quadrupole_coupling_size_MHz": 5.82, "highest_NQR_line_MHz": 0.963}, "Pt1": {"Vzz_1e21_V_per_m2": null}, "Pt2": {"Vzz_1e21_V_per_m2": null}, "Ag": {"Vzz_1e21_V_per_m2": 0.2, "asymmetry": 0.0}, "As1": {"Vzz_1e21_V_per_m2": -7.4, "asymmetry": 0.0, "Vzz_axis": "along c", "isotope": "75As", "quadrupole_coupling_size_MHz": 55.6, "highest_NQR_line_MHz": 27.8}, "As2": {"Vzz_1e21_V_per_m2": -7.37, "asymmetry": 0.0, "Vzz_axis": "along c", "isotope": "75As", "quadrupole_coupling_size_MHz": 55.4, "highest_NQR_line_MHz": 27.7}, "As3": {"Vzz_1e21_V_per_m2": -5.06, "asymmetry": 0.11, "Vzz_axis": "at right angles to c", "isotope": "75As", "quadrupole_coupling_size_MHz": 38.0, "highest_NQR_line_MHz": 19.1}}}, "structure": {"cell": {"a": 4.477, "c": 10.197}, "sites": [["Sr", "2g", 0, 0.5, 0.2518], ["Pt", "1a", 0, 0, 0], ["Pt", "2g", 0, 0.5, 0.6146], ["Ag", "1b", 0.5, 0.5, 0], ["As", "1c", 0.5, 0.5, 0.5], ["As", "1d", 0, 0, 0.5], ["As", "2g", 0, 0.5, 0.8589]], "relaxed_in": "r²SCAN", "starting_structure": "a calculated one from the Alexandria database"}, "ground_state": {"method": "r²SCAN", "program": "dft", "energy_above_hull_meV_per_atom": 89, "magnetic_order": "none"}, "notes_on_the_results": {"notes": ["In 10²¹ V/m², Vzz comes out as −4.48 (asymmetry 0.00) at Pt1 and −7.53 (asymmetry 0.36) at Pt2. That isn't given as a value, since it's what is left of large parts that cancel, on which our codes have disagreed.", "By Löwdin's projections, As1's p orbital along the axis of Vzz holds 1.25 electrons, and the two across it 1.11 each on average; As2's p orbital along the axis of Vzz holds 1.26 electrons, and the two across it 1.11 each on average; As3's p orbital along the axis of Vzz holds 1.32 electrons, and the two across it 1.22 each on average. These counts move charge from anions to cations, so they compare only between sites with like neighbours, and to about 0.03 electron. In our tests an imbalance of under 0.2 electron followed the gradient poorly.", "At Sr and Ag, a coarser mesh of k-points may change the gradient by up to a quarter, or by 0.04 × 10²¹ V/m² where it is small."]}, "run_times": {"this_property": ["r²SCAN single point with electric field gradients, 2 runs (10 atoms): 18 s (968 k-points) and 29 s (1,960 k-points) on 16 vCPUs (AMD EPYC).", "r²SCAN single point (10 atoms, 432 k-points): 46 s on 4 vCPUs (AMD EPYC).", "Together these used 16 vCPU-minutes."]}}